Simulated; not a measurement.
{"formula": "Mg4Te3Se", "space_group": "P-4m2", "property": "electric field gradients and quadrupole couplings", "method": {"name": "r²SCAN+rVV10", "program": "dft", "known_error": "In our tests on 74 crystals, 83 quadrupole couplings of various elements lay typically 10% from the measured ones, and within 25% four times in five, though small ones can be far off."}, "notes": ["The gradients are for atoms at rest. Vzz is the tensor's principal value of largest size. A coupling is the size of eQVzz/h, for the isotope's tabulated quadrupole moment Q (Stone, IAEA, INDC(NDS)-0833, 2021). A site's number counts its element's sites in the structure's order.", "Spin–orbit coupling is left out, which can move the gradients at and beside Te. In our tests it moved some heavy elements' by next to nothing, and Bi's in Bi₂Se₃ by over half.", "The remaining notes are on the crystal's structure and ground state.", "The gap in r²SCAN+rVV10 is typically 20 to 30% too narrow, by our tests.", "With spin–orbit coupling a gap in r²SCAN+rVV10 is usually too narrow, so it needn't be nearer the real one than the gap without."], "structure": {"cell": {"a": 4.476, "c": 12.533}, "sites": [["Mg", "2g", 0, 0.5, 0.1314], ["Mg", "2g", 0, 0.5, 0.6074], ["Te", "1a", 0, 0, 0], ["Te", "2f", 0.5, 0.5, 0.2623], ["Se", "1d", 0, 0, 0.5]], "relaxed_in": "r²SCAN+rVV10", "starting_structure": "a calculated one from the Materials Project"}, "values": {"sites": {"Mg1": {"Vzz_1e21_V_per_m2": -0.194, "asymmetry": 0.12, "Vzz_axis": "along c", "isotope": "25Mg", "quadrupole_coupling_size_MHz": 0.933, "highest_NQR_line_MHz": 0.279}, "Mg2": {"Vzz_1e21_V_per_m2": -0.39, "asymmetry": 0.78, "Vzz_axis": "at right angles to c", "isotope": "25Mg", "quadrupole_coupling_size_MHz": 1.9, "highest_NQR_line_MHz": 0.52}, "Te1": {"Vzz_1e21_V_per_m2": 1.83, "asymmetry": 0.0}, "Te2": {"Vzz_1e21_V_per_m2": 3.5, "asymmetry": 0.25}, "Se": {"Vzz_1e21_V_per_m2": -6.03, "asymmetry": 0.0}}}, "ground_state": {"method": "r²SCAN+rVV10", "program": "dft", "energy_above_hull_meV_per_atom": 19, "magnetic_order": "none"}, "run_times": {"this_property": ["r²SCAN+rVV10 single point with electric field gradients (8 atoms, 144 k-points): 15 s on 4 vCPUs (AMD EPYC)."]}}